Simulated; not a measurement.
{"formula": "Mg2AgGa", "space_group": "P4/mmm", "property": "optical response and colour of a metal", "method": {"name": "r²SCAN", "program": "dft", "known_error": "In our tests on 21 metals, its reflectance near 633 nm missed the measured one by 4 percentage points in the median, but by 19 to 28 in copper, TiN and AuAl₂, and in an earlier test by 38 in VN."}, "notes": ["The spectrum is that of independent particles, without local fields or spin–orbit coupling. The free electrons' damping isn't calculated, but taken as 0.1 eV. The transitions between bands are smeared by 0.1 eV, and their lifetimes, which would smooth peaks and dips, are left out.", "A reflectance is a flat surface's at normal incidence, and the colour is that of its mirror reflection in daylight. They and ε are means over polarisations. The film is free-standing and has that mean ε, and the sunlight is AM1.5G. The sphere is far smaller than the wavelength, and a value for a range is a mean over photon energy. The dip is the lowest clear local minimum from 390 to 750 nm, and its place is only rough.", "r²SCAN puts the filled d bands of Ag too high, so any transitions from them begin too low, in a true metal by some tenths of an eV.", "The lowest plasmon is taken as the first energy at which ε₁ rises through zero with an ε₂ under 2, or under 5 if that zero is sharp. The strongest peak of energy loss can lie far higher. Over 8 eV ε₁ often grazes zero, so the plasmon can be many eV wide, and another zero could have counted. Its energy hasn't been tested against measurement."], "values": {"unscreened_plasma_energy_of_free_electrons_eV": 8.24, "least_unscreened_plasma_energy_over_polarisations_eV": 7.49, "polarisation_of_plasmon_and_onset": "across c", "lowest_plasmon_eV": 11.17, "interband_onset_eV": null, "reflectance_percent": {"450 nm": 78, "550 nm": 81, "633 nm": 87, "650 nm": 88}, "permittivity_at_633_nm": {"ε1": -26, "ε2": 9.9}, "dip_in_reflectance": {"wavelength_nm": 510, "reflectance_percent": 71}, "interband_ε2": {"0.5 eV": 74, "0.75 eV": 32, "1 eV": 30, "1.25 eV": 51, "1.5 eV": 27, "2 eV": 8.8, "3 eV": 7.6, "5 eV": 1.8}, "plasmonic_quality_−ε1/ε2_at_633_nm": 2.6, "colour_CIELAB": {"L*": 92, "a*": 5, "b*": 3, "C*": 6}, "sunlight_absorbed_by_an_opaque_piece_percent": 16, "daylight_through_a_10_nm_film_percent": 27, "width_of_hyperbolic_range_eV": 0.0, "absorption_of_a_small_sphere_in_water_um2_per_um3": {"400 to 700 nm": 11, "700 to 1350 nm": 1.5}, "mean_interband_ε2_from_800_to_2500_nm": 39}, "structure": {"cell": {"a": 3.355, "c": 6.495}, "sites": [["Mg", "2g", 0, 0, 0.2473], ["Ag", "1c", 0.5, 0.5, 0], ["Ga", "1d", 0.5, 0.5, 0.5]], "relaxed_in": "r²SCAN", "starting_structure": "a calculated one from the Alexandria database"}, "ground_state": {"method": "r²SCAN", "program": "dft", "energy_above_hull_meV_per_atom": 30, "magnetic_order": "none"}, "notes_on_the_results": {"notes": ["The free electrons' plasma energy is 8.24 eV (8.6 across c and 7.5 along c). The plasmon is given for light polarised across c, where the crystal conducts best. With the transitions between bands, the lowest plasmon lies at 11.17 eV, where that polarisation's ε₁ rises through zero and ε₂, with the free electrons' part, is 0.76.", "Up to 8 eV, the mean ε₂ of the transitions between bands has local peaks of 52 at 1.2 eV and 13 at 2.5 eV. For light polarised across c, the ε₂ of the transitions between bands is already over 1 at 0.3 eV, the lowest energy that is looked at, so no onset is given. A clear window, in which it stays under 1 just above the plasmon, is looked for only where the plasmon lies under 5 eV.", "At 633 nm, depending on the polarisation, it reflects 90% across c and 81% along c, a contrast of 9 points.", "Between 0.5 and 5 eV, a small sphere of it in water absorbs with its most prominent peak at 2.40 eV, where its cross-section for each volume is 14 μm² per μm³ and ε is −12 + 10i for the polarisation that absorbs most. By 5 eV that cross-section has risen further, to 227. The sphere's plasmon needs ε₁ near −3.5 and a small ε₂."]}, "run_times": {"this_property": ["r²SCAN single point with independent-particle optics (4 atoms, 810 k-points, 405-point k-mesh for the optics, 51 bands, k·p interpolation between the k-points): 28 s on 4 vCPUs (AMD EPYC)."]}}